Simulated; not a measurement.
{"fragment": "AlH2(N(CH3)3)", "formula": "AlC3H11N", "face": "NiAl(110)", "about": "Part of a network of reactions for the thermal atomic layer deposition of NiAl on itself. The slab was cut from the crystal at rev-vdW-DF2's lattice (a = 2.881 Å), and is 6.2 Å thick, with its lowest 50% of atoms held and Al and Ni outermost. In rev-vdW-DF2 it had the lowest surface energy of 8 endings of 5 low-index faces that aren't polar, each in its smallest cell, at chemical potentials midway between those of the film's equilibria with its two neighbouring solids. In rev-vdW-DF2's tests of this slab with Cl, CO and an adatom, a finer k-mesh than the energies' moved an energy of adsorption by up to 0.02 eV (1.2%), a wider cell (where the site was the same) by 0.01 eV (1.1%), and more held layers by 0.04 eV (2.9%), where the percentages are of those energies' mean size.", "method": "Plane-wave PAW DFT. rev-vdW-DF2 made the structures and vibrations, from starts that learned potentials proposed, and r²SCAN+rVV10, optB88-vdW and RPBE are single points on those structures. optB88-vdW is close kin to rev-vdW-DF2, so their agreement shows little, and RPBE has no dispersion, so it binds large fragments too weakly. A star marks what is adsorbed. Each fragment is alone in its cell on a clean face, where a film that grows is crowded and rough. Energies are electronic, with no zero-point energy unless they say so. The slab is Al32Ni32, with its lowest 32 atoms held, in a cell of 0.94 nm² by 25 Å, with a dipole correction. Its k-mesh is 2×2 shifted for structures and 3×3 for energies, which are extrapolated from a Gaussian smearing of 0.2 eV. Each energy had a search for lower electronic states. rev-vdW-DF2's also tested for a magnet, and the other methods have spin only where it found one. Free molecules and solids were relaxed in rev-vdW-DF2 too, in cells and meshes of their own, and each method has one cutoff for them and the slab. Atoms count as bonded within 1.22 times the sum of their covalent radii plus 0.1 Å, and hollows of different stacking aren't told apart. Wavenumbers are with the slab held still, so by the reduced mass the stretch of a bond to one of its atoms is too low, by up to about half where that atom is much the lighter.", "search": "The learned potential PET-MAD relaxed 112 starts, which were made by docking it at random sites. It then tried 96 changes to the lowest. Another learned potential relaxed 144 more starts. DFT relaxed 4 of the proposed structures.", "known_errors": ["Against 9 binding energies of H, O and small molecules on Ru, Rh and Ir, derived from measurements, the mean absolute error was 0.33 eV (29% of the mean size) in rev-vdW-DF2, 0.49 (43%) in r²SCAN+rVV10, 0.33 (29%) in optB88-vdW and 0.29 (25%) in RPBE. In rev-vdW-DF2, all of them were too strong. RPBE's error is mostly that of NH₃ and two alkanes, which it binds too weakly or not at all. In rev-vdW-DF2, 7 differences between them of over 0.2 eV (0.61 on average) were 25% off, and 100% had the right sign. So rev-vdW-DF2 missed our pass mark (0.2 eV and 25%, with differences under 50% off and 85% right in sign). Trends between faces are barely tested. No measured case had a halogen, a precursor or a large ligand, or was on Mo or a compound.", "In all 26 whole reactions that were checked against tabulated enthalpies (of metal halides, carbonyls and RuO₄), all four methods put the way from the gaseous precursor to the film too far uphill, by a mean 1.6 to 1.9 eV a molecule (47% to 57% of the mean size). Their spread doesn't show this error, and how it's shared among the steps is unknown.", "A random 75 early fragments were searched again, about three times as hard and from another seed. In rev-vdW-DF2 that found a state over 0.1 eV lower (3% of a mean formation energy) in 6 of them, by at most 0.8 eV. The larger ones among them had had about 50 to 65 starts on PET-MAD, where later ones have 112."], "first_starts_that_became_something_else_on_PET-MAD": {"AlH(N(CH3)3)* + H*": 12, "Al(N(CH3)3)* + 2 H*": 1}, "formation_energy_eV": {"reaction": "Al(solid) + 3 CH4(g) + NH3(g) → AlH2(N(CH3)3)* + 2 H2(g)", "rev-vdW-DF2": 0.85, "r²SCAN+rVV10": 0.87, "optB88-vdW": 0.72, "RPBE": 2.38, "range": "1.66 eV, 138% of their mean size (0.15 eV without RPBE)", "signs": "agree"}, "in_rev-vdW-DF2": {"bonded": "Al to 2 Al and 2 Ni; H to 1 Ni", "bonds_to_the_slab_Å": {"Al1–Ni(s)": [2.4, 2.45], "Al1–Al(s)": [2.86, 2.98], "H16–Ni(s)": [1.59]}, "own_bonds_Å": {"Al1–N6": 2.1, "C2–N6": 1.49, "N6–C7": 1.49, "N6–C11": 1.48, "Al1–H15": 1.61, "Al1–H16": 1.83}, "bader_charge_e": 0.69, "bader_charges_e": {"Al1": 1.97, "C2": 0.28, "N6": -1.12, "C7": 0.28, "C11": 0.27}, "work_function_eV": {"clean": 4.89, "with_it": 3.25}, "d_band_centre_of_the_bonded_atoms_when_clean_eV": -1.53, "largest_move_of_a_slab_atom_Å": 0.27, "wavenumbers_cm-1": "40 49 59 120 137 166 233 249 262 289 314 341 366 413 418 493 515 681 802 975 980 987 1030 1081 1083 1211 1218 1228 1385 1388 1421 1423 1428 1436 1450 1452 1462 1495 1753 2909 2924 2928 2989 3005 3013 3022 3037 3050", "structure_Å": "Al1 0.00 0.00 1.93; C2 1.20 0.16 4.56; H3 0.23 0.62 4.78; H4 1.63 -0.28 5.47; H5 1.88 0.93 4.16; N6 1.02 -0.90 3.53; C7 0.11 -1.95 4.05; H8 -0.87 -1.50 4.26; H9 0.52 -2.38 4.98; H10 -0.01 -2.73 3.30; C11 2.34 -1.51 3.25; H12 2.23 -2.33 2.52; H13 3.02 -0.76 2.82; H14 2.78 -1.91 4.18; H15 -1.13 0.60 2.92; H16 1.17 1.37 1.65; Al(s) -1.56 1.30 -0.08; Al(s) 1.86 -1.14 -0.10; Ni(s) 1.02 1.24 0.08; Ni(s) -0.63 -1.08 -0.11"}, "run_times": ["a search for a fragment's poses with the learned potential PET-MAD (80 atoms): 542 s on 16 vCPUs (AMD EPYC).", "relaxations with a learned potential, and not DFT (80 atoms): 24 s on one shared H100.", "rev-vdW-DF2 relaxation of a slab, 5 runs (64 to 80 atoms): 23 to 165 s each on 16 vCPUs (AMD EPYC).", "rev-vdW-DF2 single point on a slab, with a search for lower electronic states, 3 runs (64 to 80 atoms): 12 to 189 s each on 16 vCPUs (AMD EPYC).", "r²SCAN+rVV10 single point on a slab, with a search for lower electronic states, 2 runs (64 to 80 atoms): 68 to 86 s each on 16 vCPUs (AMD EPYC).", "optB88-vdW single point on a slab, with a search for lower electronic states, 2 runs (64 to 80 atoms): 25 to 30 s each on 16 vCPUs (AMD EPYC).", "RPBE single point on a slab, with a search for lower electronic states, 2 runs (64 to 80 atoms): 17 to 20 s each on 16 vCPUs (AMD EPYC).", "rev-vdW-DF2 force constants of an adsorbate by finite differences in the DFT code, 3 runs (80 atoms): 238 to 347 s each on 16 vCPUs (AMD EPYC)."]}